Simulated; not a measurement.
{"formula": "KAg2PS4", "space_group": "I-42m", "property": "Pockels effect", "method": {"name": "r²SCAN perturbation theory for χ⁽²⁾, the Raman tensors, the Born charges and the vibrations at Γ, in a clamped cell at 0 K and at low optical frequency", "program": "The DFT code, with our own scripts for combining those by Veithen, Gonze and Ghosez's formula", "known_error": "In our tests on ten bulk crystals with gaps over 1.5 eV in r²SCAN, a main entry was typically 16% from the measured one and 0.6 to 1.3 times it, but three or four times off against films of AlN and GaN, and other entries were rougher."}, "notes": ["r is in Voigt's notation, with x, y and z along a, b and c. Symmetry gives the entries that aren't listed, and all change sign in the inverted crystal.", "Each largest value is over all polarisations of the light and directions of the field. The field's sense, which isn't given, is the one that makes r positive, and its parts' signs follow that.", "A field E changes the refractive index n by −n³rE/2.", "The remaining notes are on the crystal's structure and ground state.", "r²SCAN puts Cu's and Ag's filled d levels too high, so such a compound's gap is typically 0.6 to 1.1 eV too narrow, and can close."], "structure": {"cell": {"a": 6.632, "c": 8.247}, "sites": [["K", "2a", 0, 0, 0], ["Ag", "4d", 0, 0.5, 0.25], ["P", "2b", 0, 0, 0.5], ["S", "8i", 0.1813, 0.1813, 0.3601]], "relaxed_in": "r²SCAN", "starting_structure": "a measured one from the Crystallography Open Database"}, "values": {"largest_r_pm_per_V": 4.93, "largest_n3r_pm_per_V": 60.5, "largest_n3r_over_the_permittivity_along_the_field_pm_per_V": 6.55, "of_the_largest_r": {"light_polarised": "at θ = 51° from z and φ = 45° from x", "field": "at θ = 62° from z and φ = 45° from x", "electrons_part_pm_per_V": 2.55, "ions_part_pm_per_V": 2.38, "clamped_permittivity_along_the_field": 9.22, "vibrations_that_give_most": [{"frequency_cm-1": 140, "part_pm_per_V": 0.64, "kinetic_energy": "55% on K and 31% on S"}, {"frequency_cm-1": 41, "part_pm_per_V": 0.58, "kinetic_energy": "48% on S, 26% on K and 24% on Ag"}, {"frequency_cm-1": 288, "part_pm_per_V": 0.56, "kinetic_energy": "83% on S and 14% on P"}]}, "r_pm_per_V": {"r41": 4.47, "r63": 3.77}, "electrons_parts_pm_per_V": {"r41": 2.29, "r63": 2.01}, "ions_parts_pm_per_V": {"r41": 2.18, "r63": 1.76}, "refractive_indices_for_light_polarised": {"across c": 2.362, "along c": 2.214}}, "ground_state": {"method": "r²SCAN", "program": "dft", "energy_above_hull_meV_per_atom": 0, "magnetic_order": "none"}, "notes_on_the_results": {"notes": ["The electrons' response keeps r²SCAN's own gap, which is about 1.6 eV on its k-mesh, though a mesh can miss the band edges. The cell is clamped, as above its acoustic resonances, so the part that a piezoelectric strain adds is left out.", "The product n³r is largest for about the same light and field as r.", "The ratio of n³r to the clamped permittivity along the field is largest for about the same light and field as r."]}, "run_times": {"this_property": ["r²SCAN DFPT Raman tensors and χ⁽²⁾ with their ground state (8 atoms, 4×4×4 k-mesh, 6×6×6 k-mesh for the density and further k-points of its own for the field's response): 34 s on 16 vCPUs (AMD EPYC).", "r²SCAN DFPT Γ-point phonons, permittivity and Born charges with their ground state (8 atoms, 5×5×5 k-mesh, further k-points of its own for the field's response): 24 s on 16 vCPUs (AMD EPYC).", "Together these used 15 vCPU-minutes."]}}